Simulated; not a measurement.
{"formula": "(NH4)4P2O7", "space_group": "C2/c", "property": "Bader charges", "method": {"name": "r²SCAN+rVV10, with Bader's analysis of the density", "program": "our DFT code", "known_error": "In our tests on over 100 crystals, our DFT code's and VASP's mean charges of an element differed by 0.01 e in the median, and by about 0.3 e at most, in perchlorates, where our DFT code's match a calculation with all the electrons."}, "notes": ["Sites are numbered by element in the order of the structure's list, and are given only where an element's atoms differ by 0.05 e or more.", "A Bader charge is not an oxidation state: in a salt it's usually smaller, and in an alloy it also counts how the atoms share the space.", "Our own script averages the atoms' charges, and gives any maximum of the density on a bond between two like atoms of a non-metal or metalloid to those atoms.", "The remaining notes are on the crystal's structure and ground state.", "In a crystal of molecules, the gap in r²SCAN+rVV10 was typically 35 to 45% narrower than by G₀W₀ in our tests."], "values": {"mean_charges_e": {"N": -1.25, "H": 0.51, "P": 3.86, "O": -1.56}, "charges_of_unlike_sites_e": {"O1": -1.62, "O2": -1.56, "O3": -1.55, "O4": -1.55}, "mean_basin_volumes_Å3": {"N": 17.4, "H": 2.5, "P": 3.0, "O": 17.8}}, "structure": {"cell": {"a": 11.664, "b": 6.467, "c": 13.618, "beta": 104.81}, "sites": [["N", "8f", 0.07, 0.1816, 0.1011], ["N", "8f", 0.233, 0.3657, 0.621], ["H", "8f", 0.0164, 0.2943, 0.1188], ["H", "8f", 0.0388, 0.0372, 0.1167], ["H", "8f", 0.0597, 0.1914, 0.0226], ["H", "8f", 0.1589, 0.2006, 0.1389], ["H", "8f", 0.1861, 0.3179, 0.6716], ["H", "8f", 0.179, 0.4006, 0.55], ["H", "8f", 0.2101, 0.2541, 0.3872], ["H", "8f", 0.2214, 0.0005, 0.3499], ["P", "8f", 0.0922, 0.3557, 0.8477], ["O", "4e", 0, 0.5385, 0.25], ["O", "8f", 0.0238, 0.1992, 0.8933], ["O", "8f", 0.1311, 0.4579, 0.4164], ["O", "8f", 0.1904, 0.2585, 0.8082]], "relaxed_in": "r²SCAN+rVV10", "starting_structure": "a measured one from the Crystallography Open Database"}, "ground_state": {"method": "r²SCAN+rVV10", "program": "our DFT code", "energy_above_hull_meV_per_atom": 0, "magnetic_order": "none"}, "notes_on_the_results": {"notes": ["The basins leave out 3% of the cell, where the density is under 0.001 electrons per bohr³."]}, "run_times": {"this_property": ["Our DFT code, r²SCAN+rVV10 single point with Bader charges (58 atoms, 100 k-points): 34 s on 16 vCPUs (AMD EPYC)."]}}